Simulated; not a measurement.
{"formula": "Cu6AlSi", "space_group": "Pmm2", "property": "optical response and colour of a metal", "method": {"name": "r²SCAN", "program": "dft", "known_error": "In our tests on 21 metals, its reflectance near 633 nm missed the measured one by 4 percentage points in the median, but by 19 to 28 in copper, TiN and AuAl₂, and in an earlier test by 38 in VN."}, "notes": ["The spectrum is that of independent particles, without local fields or spin–orbit coupling. The free electrons' damping isn't calculated, but taken as 0.1 eV. The transitions between bands are smeared by 0.1 eV, and their lifetimes, which would smooth peaks and dips, are left out.", "A reflectance is a flat surface's at normal incidence, and the colour is that of its mirror reflection in daylight. They and ε are means over polarisations. The film is free-standing and has that mean ε, and the sunlight is AM1.5G. The sphere is far smaller than the wavelength, and a value for a range is a mean over photon energy. The dip is the lowest clear local minimum from 390 to 750 nm, and its place is only rough.", "r²SCAN puts the filled d bands of Cu too high, so any transitions from them begin too low, in a true metal by some tenths of an eV.", "The lowest plasmon is taken as the first energy at which ε₁ rises through zero with an ε₂ under 2, or under 5 if that zero is sharp. The strongest peak of energy loss can lie far higher. Over 8 eV ε₁ often grazes zero, so the plasmon can be many eV wide, and another zero could have counted. Its energy hasn't been tested against measurement."], "caution": "The crystal's structure or ground state is in some doubt; see the notes after the results.", "structure": {"cell": {"a": 4.124, "b": 5.146, "c": 4.457}, "sites": [["Cu", "1a", 0, 0, 0], ["Cu", "1d", 0.5, 0.5, 0.3233], ["Cu", "2g", 0, 0.2445, 0.488], ["Cu", "2h", 0.5, 0.2463, 0.8206], ["Al", "1b", 0, 0.5, 0.9787], ["Si", "1c", 0.5, 0, 0.3213]], "relaxed_in": "r²SCAN", "starting_structure": "a guess, made by putting other elements into another crystal's structure, and relaxing or resizing it with learned potentials"}, "values": {"unscreened_plasma_energy_of_free_electrons_eV": 7.28, "least_unscreened_plasma_energy_over_polarisations_eV": 6.55, "polarisation_of_plasmon_and_onset": "along a", "lowest_plasmon_eV": 17.35, "interband_onset_eV": null, "reflectance_percent": {"450 nm": 49, "550 nm": 40, "633 nm": 75, "650 nm": 78}, "permittivity_at_633_nm": {"ε1": -9.2, "ε2": 5.2}, "dip_in_reflectance": {"wavelength_nm": 520, "reflectance_percent": 32}, "interband_ε2": {"0.5 eV": 94, "0.75 eV": 50, "1 eV": 21, "1.25 eV": 11, "1.5 eV": 7.9, "2 eV": 4.5, "3 eV": 14, "5 eV": 6.8}, "plasmonic_quality_−ε1/ε2_at_633_nm": 1.8, "colour_CIELAB": {"L*": 75, "a*": 27, "b*": 2, "C*": 27}, "sunlight_absorbed_by_an_opaque_piece_percent": 27, "daylight_through_a_10_nm_film_percent": 52, "width_of_hyperbolic_range_eV": 0.0, "absorption_of_a_small_sphere_in_water_um2_per_um3": {"400 to 700 nm": 22, "700 to 1350 nm": 2.2}, "mean_interband_ε2_from_800_to_2500_nm": 32}, "ground_state": {"method": "r²SCAN", "program": "dft", "energy_above_hull_meV_per_atom": 12, "magnetic_order": "none"}, "notes_on_the_results": {"notes": ["The free electrons' plasma energy is 7.28 eV (8.4 along a, 6.8 along b and 6.6 along c). The plasmon is given for light polarised along a, where the crystal conducts best. That polarisation's ε₁ first rises through zero at 2.42 eV, but with an ε₂ of 10 that is too damped to count as a plasmon. The lowest zero that is sharp, or has little loss, is the plasmon at 17.35 eV. By axis, the lowest plasmons are: none under 8 eV (a zero at 2.42 eV is too damped) along a, 2.31 eV along b and 2.25 eV along c.", "Up to 8 eV, the mean ε₂ of the transitions between bands has a local peak of 16 at 2.8 eV. For light polarised along a, the ε₂ of the transitions between bands is already over 1 at 0.3 eV, the lowest energy that is looked at, so no onset is given. A clear window, in which it stays under 1 just above the plasmon, is looked for only where the plasmon lies under 5 eV.", "At 633 nm, by axis, ε is −6.9 + 7.0i along a, −11 + 4.0i along b and −9.8 + 4.5i along c. Depending on the polarisation, it reflects 64% along a, 83% along b and 78% along c, a contrast of 19 points.", "Between 0.5 and 5 eV, a small sphere of it in water absorbs with its most prominent peak at 2.19 eV, where its cross-section for each volume is 50 μm² per μm³ and ε is −4.1 + 3.2i for the polarisation that absorbs most. By 5 eV that cross-section has risen further, to 71. The sphere's plasmon needs ε₁ near −3.5 and a small ε₂.", "From 2.26 eV to 2.41 eV, ε₁ is negative for one polarisation and positive for another, and that is the widest of several such stretches. But to count as hyperbolic it has to be larger in size than ε₂ in both, and no such range is 0.05 eV wide. Within that stretch it comes nearest at 2.29 eV, where ε is −2.1 + 9.3i along a, −0.81 + 3.5i along b and 1.1 + 5.2i along c.", "The remaining notes are on the crystal's structure and ground state.", "Learned potentials relaxed some other structures of this formula and put them higher, and DFT didn't calculate them, so one may still be lower."]}, "run_times": {"this_property": ["r²SCAN single point with independent-particle optics (8 atoms, 588 k-points, 32 empty bands, k·p interpolation between the k-points): 52 min on 4 vCPUs (AMD EPYC)."]}}